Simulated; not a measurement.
{"formula": "CsRuBr6", "space_group": "F-43m", "property": "effective masses", "method": {"name": "r²SCAN+rVV10 without spin–orbit coupling or phonons, as the bare bands' conductivity masses, averaged over each edge's carriers at 300 K", "program": "The DFT code and BoltzTraP2 26.3.1", "known_error": "We have no test on magnets, whose masses depend strongly on the functional."}, "notes": ["The distance to the next band is the least at one k-point, among the states within 0.1 eV of the edge.", "The masses are averaged over magnetic domains.", "The moments are held in their order, which a real crystal may have lost at 300 K. Another order, even of nearly the same energy, can halve or double a heavy mass.", "The remaining notes are on the crystal's structure and ground state.", "Without a U, the gap in r²SCAN+rVV10 of a compound with moments on an open d shell can be several times too narrow.", "r²SCAN+rVV10 can choose the wrong magnetic order, or give one to a crystal that really has none."], "caution": "Some of these results are doubtful; see the notes after them.", "structure": {"cell": {"a": 10.409}, "sites": [["Cs", "4a", 0, 0, 0], ["Ru", "4c", 0.25, 0.25, 0.25], ["Br", "24g", 0.0125, 0.25, 0.25]], "relaxed_in": "r²SCAN+rVV10", "starting_structure": "a calculated one, made by putting other elements into a structure from the Materials Project or the Crystallography Open Database and relaxing it with the learned potential PET-OMat"}, "values": {"electron_mass_mₑ": 1.4, "electron_density_of_states_mass_mₑ": 2.1, "effective_density_of_conduction_states_at_300_K_per_cm3": 7.5e+19, "distance_to_the_next_conduction_band_of_its_spin_eV": 0.17, "hole_mass_mₑ": 1.6, "hole_density_of_states_mass_mₑ": 3.1, "effective_density_of_valence_states_at_300_K_per_cm3": 1.3e+20, "distance_to_the_next_valence_band_of_its_spin_eV": 0.0}, "ground_state": {"method": "r²SCAN+rVV10", "program": "dft", "energy_above_hull_meV_per_atom": 53, "magnetic_order": "antiferromagnetic"}, "notes_on_the_results": {"notes": ["The gap of these bands, 0.28 eV, is well under HSE06's, 0.95, so their edges may be other states than the real ones, or have other shapes.", "The magnetic cell is twice as large as the crystal's primitive cell. That folds the bands, so the next band can be the same one, brought from another wavevector.", "The remaining notes are on the crystal's structure and ground state.", "In its magnetic order, a distortion strains the crystal by up to 0.8% and shifts atoms by up to 0.02 Å, which is averaged out in the structure that is given.", "The ground state leaves out spin–orbit coupling, which is strong on Ru, and can change or remove the moments, and with them the order and any gap."]}, "run_times": {"this_property": ["r²SCAN+rVV10 single point with band energies, 6 runs (16 atoms, 64 k-points, spin-polarised): from 9 s (bands at 1 k-point) to 2.1 min (bands at 320 k-points) on 16 vCPUs, summing to 5.8 min.", "BoltzTraP2, band interpolation and Boltzmann transport (16 atoms, 20 bands, 333 irreducible k-points): 5 s on 4 vCPUs (Intel Xeon).", "Together these used 93 vCPU-minutes."]}}